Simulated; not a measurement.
{"formula": "Na2HgO2", "space_group": "I4/mmm", "property": "orbital make-up of the electronic states", "method": {"name": "r²SCAN, with Löwdin's projections of the states", "program": "our DFT code", "known_error": "In our tests on 61 crystals, our DFT code and VASP agreed within 0.05 eV on a centre and 1 point on a share nine times in ten, but another choice of orbitals often changes a share by 10 to 60% of itself, and typically moves a centre by 0.1 eV, or by 0.3 for an early metal's d and 0.7 for a metal's p."}, "notes": ["Our DFT code projects the states on free atoms' orbitals, made orthogonal by Löwdin's method, and our own script averages over energy, so counts and shares are approximate.", "A shell's centre is the mean energy of the middle 80% of its filled states, over all its element's atoms, and its marks are the means around their 10% and 90% points. Its count includes its share of the bonds, so a formally empty shell has one too.", "What a shell has below the lowest energy that is counted, as in the 2s bands of N, O and F, is left out, so its count can be short.", "Energies are from the valence-band top, and states are counted down to −12 eV, or −17 for Hg 5d. A shell may have gaps between its marks, so its centre is a mean and needn't be a level. Weight in a distant band can pull a mark far out, and the centre too.", "The shares of the highest filled and the lowest empty state are means over any states that are degenerate with them. Those within 0.3 eV can differ, since a flatter band nearby can outweigh that state.", "These states are calculated without spin–orbit coupling, which would split Hg 5d.", "The remaining notes are on the crystal's structure and ground state.", "The gap in r²SCAN is typically 20 to 30% too narrow, by our tests."], "caution": "Some of these results are doubtful; see the notes after them.", "structure": {"cell": {"a": 3.388, "c": 13.296}, "sites": [["Na", "4e", 0, 0, 0.3229], ["Hg", "2a", 0, 0, 0], ["O", "4e", 0, 0, 0.1487]], "relaxed_in": "r²SCAN", "starting_structure": "a measured one from the Crystallography Open Database"}, "values": {"filled_shells": {"Hg 5d": {"electrons_per_atom": 9.6, "centre_eV": -6.64, "lower_mark_eV": -7.0, "upper_mark_eV": -5.4}, "O 2p": {"electrons_per_atom": 5.2, "centre_eV": -1.46, "lower_mark_eV": -4.3, "upper_mark_eV": -0.3}}, "shares_within_0.3_eV_of_the_valence_band_top_percent": {"O 2p": 92, "Hg 5d": 6, "the rest": 2}, "shares_within_0.3_eV_of_the_conduction_band_bottom_percent": {"O 2p": 19, "Hg 5d": 1, "the rest": 79}, "shares_of_the_highest_filled_state_percent": {"O 2p": 93, "Hg 5d": 6, "the rest": 1}, "shares_of_the_lowest_empty_state_percent": {"O 2p": 19, "the rest": 81}}, "ground_state": {"method": "r²SCAN", "program": "our DFT code", "energy_above_hull_meV_per_atom": 0, "magnetic_order": "none"}, "notes_on_the_results": {"notes": ["The rest of the states lies in shells that aren't named, such as most elements' outer s, or in no orbital, as between the atoms. At the conduction-band bottom it is so large that the named shells are a poor description. Most metals' empty p shells aren't projected on, so their neighbours' counts and shares take in part of that weight.", "The remaining notes are on the crystal's structure and ground state.", "Learned potentials relaxed some other structures of this formula and put them higher, and DFT didn't calculate them, so one may still be lower."]}, "run_times": {"this_property": ["Our DFT code, r²SCAN single point with density of states (5 atoms, 8×8×8 k-mesh, 17×17×17 k-mesh for the density of states): 15 s on 4 vCPUs (AMD EPYC)."]}}